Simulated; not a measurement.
{"formula": "TaRh2Au", "space_group": "Pmmn", "property": "Mössbauer parameters", "of": {"nucleus": "197Au"}, "method": {"name": "r²SCAN", "program": "dft", "known_error": "Those of linear gold(I) were 11 to 38% too small, and those of square-planar gold(III) up to 1.9 mm/s off, most of all where the measured one is near zero."}, "notes": ["Spin–orbit coupling is left out, which can move the gradients at and beside Ta and Au. In our tests it moved some heavy elements' by next to nothing, and Bi's in Bi₂Se₃ by over half.", "Where the asymmetry is near 1, the signs and Vzz's axis say little.", "The line was fitted to shifts from −1.47 to +2.45 mm/s, so one outside that range may be further off."], "structure": {"origin_choice": 2, "cell": {"a": 4.467, "b": 5.768, "c": 4.754}, "sites": [["Ta", "2a", 0.25, 0.25, 0.1941], ["Rh", "4e", 0.25, 0.0035, 0.6805], ["Au", "2b", 0.25, 0.75, 0.178]], "relaxed_in": "r²SCAN", "starting_structure": "a calculated one from the Alexandria database"}, "values": {"sites": {"Au": {"isomer_shift_mm_per_s": null, "quadrupole_splitting_mm_per_s": 0.64, "Vzz_1e21_V_per_m2": 5.5, "asymmetry": 0.81, "Vzz_axis": "along b (towards a neighbouring Ta)"}}}, "ground_state": {"method": "r²SCAN", "program": "dft", "energy_above_hull_meV_per_atom": 36, "magnetic_order": "none"}, "notes_on_the_results": {"notes": ["The parameters are for atoms at rest. Velocities are for the γ ray of 77.3 keV. The splitting has the sign of eQVzz, for the ground level's tabulated quadrupole moment Q of +547 mb (Stone, IAEA, INDC(NDS)-0833, 2021).", "At Au the isomer shift comes out as +3.43 mm/s.", "By Löwdin's projections in the DFT code, Au's d orbitals hold 9.52 electrons, and dxy + dx²−y² − (dxz + dyz)/2 − dz² is +0.02, with z along the axis of Vzz. These counts move charge from anions to cations, so they compare only between sites with like neighbours, and to about 0.03 electron. A positive imbalance makes Vzz more positive, but uneven p orbitals, which aren't counted, often outweigh it.", "The isomer shift is against a source in Pt, from the density at the nucleus by a straight line that is fitted to the measured shifts of 12 sites. It misses those by nearly a fifth of their range, so the shift isn't given as a value."]}, "run_times": {"this_property": ["r²SCAN single point with electric field gradients (8 atoms, 3,120 k-points): 3.9 min on 4 vCPUs (Intel Xeon).", "r²SCAN single point with electric field gradients on a coarser k-mesh as a check (8 atoms, 1,540 k-points): 78 s on 4 vCPUs (Intel Xeon).", "r²SCAN single point (8 atoms, 672 k-points): 27 s on 4 vCPUs (Intel Xeon).", "Together these used 22 vCPU-minutes."]}}